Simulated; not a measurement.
{"formula": "InVF6", "space_group": "R-3", "property": "electric field gradients and quadrupole couplings", "method": {"name": "r²SCAN+U (U = 1 eV on V)", "program": "dft", "known_error": "In our tests on 74 crystals, none a known magnet or with a U, 83 quadrupole couplings lay typically 10% from the measured ones, but small ones can be far off, and in four salts with nearly degenerate d orbitals Fe's Mössbauer splittings were mostly 1.6 to 3 times too large."}, "notes": ["The gradients are for atoms at rest. Vzz is the tensor's principal value of largest size. A coupling is the size of eQVzz/h, for the isotope's tabulated quadrupole moment Q (Stone, IAEA, INDC(NDS)-0833, 2021).", "Spin–orbit coupling is left out, which can move the gradients at and beside In. In our tests it moved some heavy elements' by next to nothing, and Bi's in Bi₂Se₃ by over half.", "The gradients are those of the magnetic state, whose order, uneven filling of the orbitals or slight distortion can give a site a gradient or an asymmetry that the structure's symmetry forbids. Where it makes a site's atoms differ, the largest is given. An NQR line leaves out the hyperfine field of that order, which would split it.", "The remaining notes are on the crystal's structure and ground state.", "In our tests on five chlorides and bromides, the gap in r²SCAN with a U was up to 1.5 eV too narrow. We have tested no fluoride, whose gap may be several eV too narrow.", "r²SCAN+U can choose the wrong magnetic order, or give one to a crystal that really has none."], "caution": "The crystal's structure or ground state is in some doubt; see the notes after the results.", "structure": {"cell": {"a": 5.184, "c": 13.989}, "sites": [["In", "3a", 0, 0, 0], ["V", "3b", 0, 0, 0.5], ["F", "18f", 0.0454, 0.3475, 0.0859]], "relaxed_in": "r²SCAN+U (U = 1 eV on V)", "starting_structure": "a calculated one from the Open Quantum Materials Database"}, "values": {"sites": {"In": {"Vzz_1e21_V_per_m2": -0.92, "asymmetry": 0.0, "Vzz_axis": "along c", "isotope": "115In", "quadrupole_coupling_size_MHz": 17.2, "highest_NQR_line_MHz": 2.86}, "V": {"Vzz_1e21_V_per_m2": 8.19, "asymmetry": 0.0, "isotope": "51V", "quadrupole_coupling_size_MHz": 10.3, "highest_NQR_line_MHz": 2.21}, "F": {"Vzz_1e21_V_per_m2": 10.9, "asymmetry": 0.13}}}, "ground_state": {"method": "r²SCAN+U", "program": "dft", "energy_above_hull_meV_per_atom": 1, "magnetic_order": "ferromagnetic", "kind_of_order_is_decided_in_this_method": false}, "notes_on_the_results": {"notes": ["By Löwdin's projections, In's p orbital along the axis of Vzz holds 0.32 electrons, and the two across it 0.31 each on average. These counts move charge from anions to cations, so they compare only between sites with like neighbours, and to about 0.03 electron. In our tests an imbalance of under 0.2 electron followed the gradient poorly.", "The remaining notes are on the crystal's structure and ground state.", "The magnetic order is undecided, since the lowest states are too close to rank with confidence.", "The electrons with a U may settle in several states, and this is the lowest that a search found in this cell."]}, "run_times": {"this_property": ["r²SCAN+U single point with electric field gradients (8 atoms, 8×8×8 k-mesh, spin-polarised): 13 s on 16 vCPUs (AMD EPYC).", "r²SCAN+U single point (8 atoms, 8×8×8 k-mesh, spin-polarised): 15 s on 16 vCPUs (AMD EPYC).", "Together these used 7.5 vCPU-minutes."]}}